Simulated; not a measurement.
{"material": "amorphous SiO₂/largely crystalline HfO₂ with an oxide layer of 50% Ac and 50% Sn", "family": "dipole layers between amorphous silica and largely crystalline hafnia", "design": {"dopant": "Ac", "codopant": "Sn", "share": 50}, "added_cations_1e14_per_cm2": {"Ac": 3.63, "Sn": 3.63}, "method": "Learned potentials made this structure. NEP89 quenched the two films, and PET-MAD relaxed them, and then, with every mass set to 25 u, melted the middle of the stack at 5000 K, held it at 3200 K for 4.5 ps, cooled it to 1400 K in 9 ps and then to 100 K, and relaxed it. r²SCAN at 500 eV (PAW, Γ point, dipole correction) then relaxed it for up to 12 steps, towards 0.12 eV/Å. Atoms tagged 0 stayed where the potentials put them, and those tagged 2 moved as one body. The undoped stacks' and crystalline oxides' values were calculated beforehand in the DFT code, with the same PAW files. A threshold shift is the vacuum step of a blank, which is the same stack with a layer of HfO₂, less this stack's.", "check_against_measurements": "This method missed its check: for six elements, differences between mean shifts were 0.32 V off, where 0.25 was allowed and predicting no change gives 0.44. That supports a large change's direction, and not its size. The other quantities are unchecked. No measured shift was compared for Ac. No measured shift was compared for Sn.", "limits": "There is no silicon channel, gate metal or fixed charge, and the layer was put at the interface by hand. The potentials have no explicit long-range electrostatics. PET-MAD's energies favour large dipoles more than r²SCAN's do, so it probably exaggerates differences between layers. The slab's free faces can set its gap. The melt's height is fixed by an assumed volume for each oxide, which the added thickness mostly repeats.", "note": "This is one small glass. Its step scatters from glass to glass by 0.6 to 1.2 V, depending on the layer, so only the mean of many is a prediction. A state's shares are as the DFT code divides it among the atoms, and another division would give other shares.", "zero_of_the_shifts": "The blank only adds HfO₂ to HfO₂, which should shift nothing, yet its vacuum step lies 0.26 ± 0.05 V from that of the stack with no layer, for an unknown cause. So the zero of these shifts is unsure by about that much, and those from the blank were mostly more negative than the measured ones.", "threshold_shift_of_all_cells_V": {"mean": -0.503, "standard_error": 0.077, "cells": 111, "mean_from_the_stack_with_no_layer": -0.244}, "r2SCAN": {"vacuum_step_hafnia_less_silica_eV": -1.453, "slab_gap_eV": 1.819, "highest_filled_state_shares": {"O": 0.95, "Si": 0.03, "Hf": 0.0, "Sn": 0.0, "Ac": 0.02}, "lowest_empty_state_shares": {"O": 0.57, "Si": 0.0, "Hf": 0.04, "Sn": 0.37, "Ac": 0.01}, "threshold_shift_V": -0.337, "largest_force_left_eV_per_angstrom": 0.966, "dopants": {"Ac": {"effective_coordination_number": 5.04, "oxygen_bond_angstrom": 2.5, "share_of_its_oxygens_on_Si": 0.5, "share_of_its_oxygens_on_Hf": 0.39}, "Sn": {"effective_coordination_number": 4.78, "oxygen_bond_angstrom": 2.027, "share_of_its_oxygens_on_Si": 0.06, "share_of_its_oxygens_on_Hf": 0.69}}, "Si_O_Si_bridges": 45, "oxygens_on_one_Si": 6, "O_O_bonds": 0}, "structure_from_the_learned_potentials": {"cell_angstrom": [10.5, 10.5, 30.0], "elements": "O O Si O Si O Si O O O O Si O Si O O Si O O O O O O Si O O O O Si O O O Si Si Si O O Si O O Si O Si O O Si Si O O Si O Si Si O Si Si O O O O O O O O O O O Si O O Si Si Hf O O Hf O Hf Hf O O O O O O Hf O Hf O O O O O Hf Hf O Hf Hf O O Hf Hf O O Hf Hf Hf O O Hf O Hf O O O O O O Hf Hf O O O Hf O Hf O O O O O O O O O O O O Hf O O O Hf Hf O O Sn Ac O Sn O O Ac O Sn Ac O O O Ac Sn O O O O O", "tags": "1110001100010010101011111100111101111010010011000101000010111001101101012222221122122222112122221221112112112121112222121212112111211111211211211111111111111111111111", "positions_angstrom": [[6.908, 2.741, 10.685], [3.153, 5.742, 10.13], [0.462, 6.217, 10.951], [10.055, 2.446, 9.226], [4.059, 4.326, 6.276], [10.076, 6.903, 8.068], [3.209, 6.379, 11.61], [5.457, 1.716, 12.789], [9.13, 8.247, 6.19], [6.52, 6.773, 8.031], [8.006, 0.011, 6.122], [4.597, 8.864, 10.876], [5.602, 4.932, 6.21], [1.937, 6.441, 5.968], [1.016, 7.455, 10.037], [5.473, 0.71, 6.859], [5.894, 5.594, 13.183], [7.048, 4.171, 8.263], [6.967, 6.675, 12.5], [9.766, 10.467, 7.974], [8.954, 0.514, 10.524], [5.485, 7.836, 10.005], [3.963, 9.835, 9.736], [3.139, 0.724, 9.704], [4.945, 4.073, 9.845], [9.552, 6.526, 11.783], [3.003, 5.303, 5.43], [2.064, 6.485, 7.594], [9.062, 0.628, 12.162], [6.505, 4.097, 12.941], [2.127, 3.381, 9.618], [4.383, 5.783, 12.564], [3.913, 1.186, 6.703], [7.977, 6.543, 11.228], [6.557, 4.045, 9.795], [3.271, 3.212, 12.914], [1.643, 6.055, 12.13], [9.46, 9.825, 6.484], [7.421, 5.228, 10.5], [7.665, 1.368, 8.316], [1.809, 9.397, 6.226], [8.02, 7.74, 10.124], [6.841, 5.403, 7.208], [6.835, 9.361, 8.235], [8.582, 9.827, 12.961], [0.554, 3.416, 10.176], [6.793, 7.977, 9.09], [0.389, 10.054, 5.701], [3.007, 0.001, 5.993], [3.852, 1.872, 12.314], [3.948, 2.685, 5.984], [3.416, 4.354, 9.346], [1.074, 7.456, 8.429], [0.328, 6.162, 5.664], [9.141, 1.09, 8.991], [9.542, 6.713, 6.542], [1.116, 9.088, 12.512], [3.537, 4.511, 7.757], [5.456, 9.55, 12.008], [0.619, 5.906, 15.075], [0.15, 5.004, 9.931], [3.166, 1.264, 8.148], [1.465, 8.93, 7.789], [0.49, 3.298, 11.758], [3.424, 7.956, 11.535], [2.218, 7.992, 5.464], [0.134, 0.923, 12.598], [6.746, 2.62, 12.3], [8.254, 5.712, 6.428], [1.698, 0.417, 10.447], [6.946, 0.243, 7.365], [1.461, 0.068, 12.065], [9.859, 8.782, 24.132], [2.855, 2.285, 22.563], [8.104, 4.689, 24.559], [8.108, 0.875, 23.044], [9.853, 2.287, 22.56], [4.606, 0.875, 23.047], [3.19, 10.308, 19.6], [7.582, 3.611, 20.419], [2.855, 7.533, 22.547], [1.107, 9.927, 24.564], [1.835, 8.796, 19.645], [8.11, 9.931, 24.565], [9.857, 5.006, 22.744], [6.358, 8.784, 24.136], [6.356, 10.26, 22.755], [1.108, 6.12, 23.027], [6.61, 6.419, 18.909], [4.202, 9.74, 17.855], [4.604, 9.93, 24.57], [4.488, 1.09, 20.772], [9.862, 7.533, 22.544], [2.857, 3.538, 24.145], [6.356, 3.542, 24.14], [8.105, 2.245, 24.516], [2.821, 7.143, 20.337], [9.855, 3.539, 24.142], [9.858, 10.26, 22.748], [3.939, 1.736, 10.692], [3.074, 10.375, 16.138], [0.771, 2.016, 18.37], [4.608, 2.243, 24.52], [2.98, 2.481, 18.465], [5.367, 8.176, 18.631], [1.107, 0.874, 23.042], [9.714, 4.066, 20.439], [1.243, 6.158, 20.948], [1.107, 7.484, 24.503], [8.544, 7.219, 19.293], [1.107, 4.683, 24.56], [10.275, 5.477, 16.92], [3.98, 9.05, 14.993], [7.882, 0.775, 20.946], [6.357, 5.006, 22.739], [8.11, 7.491, 24.498], [6.352, 2.286, 22.56], [2.859, 5.003, 22.746], [2.96, 2.846, 20.499], [8.108, 6.124, 23.025], [0.423, 3.533, 17.106], [4.608, 4.687, 24.561], [5.568, 3.53, 17.231], [2.856, 8.782, 24.135], [1.198, 3.646, 20.081], [6.338, 2.022, 20.35], [1.102, 2.24, 24.517], [6.899, 1.246, 18.558], [8.485, 5.097, 16.015], [4.859, 1.196, 15.986], [6.359, 7.536, 22.546], [4.303, 8.78, 20.31], [4.547, 6.107, 20.973], [1.796, 1.132, 20.437], [9.566, 5.346, 18.962], [1.049, 6.984, 17.615], [4.61, 7.49, 24.498], [1.884, 0.171, 17.948], [6.251, 5.194, 20.424], [2.857, 10.258, 22.751], [8.929, 7.313, 17.31], [4.935, 3.588, 20.292], [4.607, 6.122, 23.025], [0.638, 8.954, 17.973], [3.048, 4.481, 15.705], [9.636, 2.304, 19.477], [6.815, 2.08, 16.565], [3.322, 6.79, 16.084], [8.125, 6.026, 20.963], [7.31, 6.664, 16.013], [7.915, 8.116, 14.821], [9.707, 8.853, 19.528], [1.269, 3.566, 14.04], [1.361, 9.104, 15.962], [3.781, 2.901, 16.607], [6.193, 9.704, 14.142], [2.849, 0.635, 12.79], [8.105, 1.864, 12.764], [5.759, 7.702, 16.698], [10.241, 8.15, 14.128], [8.502, 0.055, 19.203], [5.78, 5.971, 14.736], [2.305, 1.739, 15.71], [7.217, 8.935, 19.123], [9.91, 0.305, 17.813], [3.747, 6.852, 18.5]]}, "structure_after_r2SCAN": {"cell_angstrom": [10.5, 10.5, 30.0], "elements": "O O Si O Si O Si O O O O Si O Si O O Si O O O O O O Si O O O O Si O O O Si Si Si O O Si O O Si O Si O O Si Si O O Si O Si Si O Si Si O O O O O O O O O O O Si O O Si Si Hf O O Hf O Hf Hf O O O O O O Hf O Hf O O O O O Hf Hf O Hf Hf O O Hf Hf O O Hf Hf Hf O O Hf O Hf O O O O O O Hf Hf O O O Hf O Hf O O O O O O O O O O O O Hf O O O Hf Hf O O Sn Ac O Sn O O Ac O Sn Ac O O O Ac Sn O O O O O", "tags": "1110001100010010101011111100111101111010010011000101000010111001101101012222221122122222112122221221112112112121112222121212112111211111211211211111111111111111111111", "positions_angstrom": [[6.911, 2.677, 10.679], [3.181, 5.742, 10.104], [0.477, 6.19, 10.898], [10.055, 2.446, 9.226], [4.059, 4.326, 6.276], [10.076, 6.903, 8.068], [3.22, 6.357, 11.581], [5.408, 1.702, 12.775], [9.13, 8.247, 6.19], [6.52, 6.773, 8.031], [8.006, 0.011, 6.122], [4.573, 8.846, 10.838], [5.602, 4.932, 6.21], [1.937, 6.441, 5.968], [1.022, 7.463, 10.04], [5.473, 0.71, 6.859], [5.9, 5.534, 13.119], [7.048, 4.171, 8.263], [6.941, 6.622, 12.436], [9.766, 10.467, 7.974], [8.939, 0.51, 10.507], [5.473, 7.817, 9.985], [3.863, 9.764, 9.708], [3.124, 0.696, 9.674], [4.958, 4.044, 9.858], [9.558, 6.469, 11.73], [3.003, 5.303, 5.43], [2.064, 6.485, 7.594], [9.065, 0.612, 12.121], [6.526, 4.05, 12.913], [2.146, 3.369, 9.632], [4.384, 5.788, 12.576], [3.913, 1.186, 6.703], [7.978, 6.48, 11.185], [6.568, 3.984, 9.783], [3.313, 3.348, 12.681], [1.645, 6.038, 12.105], [9.46, 9.825, 6.484], [7.449, 5.152, 10.487], [7.665, 1.368, 8.316], [1.809, 9.397, 6.226], [8.016, 7.708, 10.121], [6.841, 5.403, 7.208], [6.835, 9.361, 8.235], [8.655, 9.751, 12.849], [0.555, 3.421, 10.13], [6.793, 7.977, 9.09], [0.389, 10.054, 5.701], [3.007, 0.001, 5.993], [3.84, 1.926, 12.241], [3.948, 2.685, 5.984], [3.432, 4.335, 9.344], [1.074, 7.456, 8.429], [0.328, 6.162, 5.664], [9.141, 1.09, 8.991], [9.542, 6.713, 6.542], [1.201, 9.153, 12.462], [3.537, 4.511, 7.757], [5.447, 9.576, 11.919], [0.295, 5.858, 14.933], [0.195, 5.012, 9.844], [3.166, 1.264, 8.148], [1.465, 8.93, 7.789], [0.404, 3.33, 11.702], [3.442, 7.932, 11.561], [2.218, 7.992, 5.464], [0.102, 0.958, 12.572], [6.708, 2.563, 12.28], [8.254, 5.712, 6.428], [1.667, 0.497, 10.413], [6.946, 0.243, 7.365], [1.44, 0.142, 12.016], [9.849, 8.982, 23.74], [2.845, 2.484, 22.171], [8.094, 4.888, 24.166], [8.098, 1.074, 22.651], [9.843, 2.486, 22.168], [4.596, 1.074, 22.654], [3.251, 10.609, 19.251], [7.57, 3.86, 20.023], [2.846, 7.732, 22.154], [1.097, 10.126, 24.172], [1.876, 9.107, 19.375], [8.1, 10.13, 24.172], [9.847, 5.205, 22.352], [6.348, 8.983, 23.744], [6.346, 10.459, 22.362], [1.099, 6.32, 22.634], [6.631, 6.757, 18.469], [4.316, 10.187, 17.467], [4.594, 10.13, 24.177], [4.5, 1.327, 20.418], [9.852, 7.732, 22.152], [2.848, 3.738, 23.752], [6.346, 3.741, 23.748], [8.095, 2.444, 24.123], [2.844, 7.402, 19.966], [9.845, 3.739, 23.75], [9.848, 10.459, 22.356], [3.977, 1.665, 10.648], [3.027, 10.574, 15.826], [0.844, 2.161, 18.169], [4.598, 2.442, 24.128], [3.084, 2.652, 18.221], [5.411, 8.542, 18.221], [1.097, 1.073, 22.65], [9.701, 4.122, 20.224], [1.323, 6.362, 20.553], [1.097, 7.684, 24.11], [8.562, 7.393, 18.986], [1.097, 4.882, 24.168], [10.402, 5.586, 16.814], [4.11, 9.433, 14.723], [7.802, 0.941, 20.541], [6.347, 5.206, 22.346], [8.1, 7.69, 24.105], [6.342, 2.485, 22.167], [2.849, 5.203, 22.354], [2.974, 3.132, 20.222], [8.098, 6.323, 22.632], [0.461, 3.608, 16.866], [4.598, 4.887, 24.168], [5.45, 4.384, 17.529], [2.847, 8.981, 23.742], [1.157, 3.804, 19.711], [6.328, 2.273, 20.058], [1.093, 2.439, 24.125], [7.124, 1.84, 18.125], [8.162, 4.785, 16.177], [5.583, 2.337, 15.753], [6.349, 7.736, 22.153], [4.385, 9.077, 19.9], [4.543, 6.357, 20.553], [1.797, 1.368, 20.099], [9.558, 5.473, 18.8], [1.021, 7.121, 17.455], [4.6, 7.689, 24.105], [1.905, 0.409, 17.626], [6.178, 5.437, 19.922], [2.847, 10.457, 22.358], [8.892, 7.156, 16.973], [4.906, 3.809, 20.157], [4.597, 6.322, 22.633], [0.721, 9.161, 17.737], [2.994, 4.787, 15.637], [9.639, 2.344, 19.226], [6.938, 3.32, 16.77], [3.395, 7.108, 15.706], [7.963, 6.324, 20.582], [7.228, 6.677, 15.894], [7.942, 7.946, 14.609], [9.712, 9.044, 19.145], [1.318, 3.667, 13.878], [1.519, 9.172, 15.772], [3.935, 3.321, 16.478], [6.404, 9.802, 13.97], [2.747, 0.803, 12.799], [8.022, 1.742, 12.802], [5.753, 7.984, 16.275], [10.247, 8.102, 13.95], [8.566, 0.35, 18.813], [5.802, 5.841, 14.704], [2.763, 1.994, 15.435], [7.294, 9.276, 18.582], [9.982, 0.488, 17.434], [3.771, 7.251, 18.085]]}, "run_times": ["melt and quench of 2 cells with the learned potential PET-MAD, 64 runs (166 atoms): 2,729 to 7,114 s each on 4 vCPUs (AMD EPYC, Intel Xeon).", "r²SCAN relaxation, 127 runs (166 atoms): 375 to 3,554 s each on 16 vCPUs (AMD EPYC, Intel Xeon).", "HSE06 single point, 3 runs (166 atoms): 745 to 1,917 s each on 16 vCPUs (AMD EPYC, Intel Xeon)."]}